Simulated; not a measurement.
{"guest": "Zr", "face": "CoSi₂(110)", "about": "Zr in place of Si, from the face inwards. That bears on whether it gathers at the face of a growing film of CoSi2, or is buried in it. The face was cut from the crystal with a = 5.35 Å, with Co and Si outermost.", "method": "Plane-wave PAW DFT in VASP 6.6.1, with its usual datasets at 450 eV. rev-vdW-DF2 made the structures, from the proposals of the learned potential PET-MAD. RPBE, BEEF-vdW and r²SCAN+rVV10 are single points on those, with all lengths scaled to each one's own lattice. The face is an ideal one, in a small cell with no other defect, and energies are electronic unless they say otherwise. The slab is Co24Si48, 9.5 Å thick with its lowest 24 atoms held, in a cell of 0.81 nm² by 23 Å. Its k-mesh is 2×2 shifted for structures and 4×4 shifted for energies, which are extrapolated from a Gaussian smearing of 0.2 eV, and have a dipole correction. The slab's runs have no spin, and each state was tested for a magnet from one start in rev-vdW-DF2. Against rev-vdW-DF2's, lengths are +0.7% in RPBE, +0.2% in BEEF-vdW, -0.7% in r²SCAN+rVV10. The guest is counted from solid Zr, and the atom that it replaces from solid Si, which needn't be in equilibrium with this compound.", "search": "One Si atom was replaced in each of 3 of its planes. At each site, PET-MAD relaxed 32 starts up to 1.5 Å off the site, and DFT the lowest one or two that stayed within 2.4 Å of it and left the other atoms on theirs. Any structure in which whole planes of the film had slid was set aside, even if lower, since these values are for the unfaulted film. The guest may be lower between the atoms, on top of the face, or where a neighbour has filled the site, none of which is sought here, and nor is any barrier.", "known_errors": ["Our check against measurements, mostly quoted ones, had only lone atoms in pure metals, with no halogen and only two on a lattice site. It added the interstitials' zero-point energies. For the deepest H's energy against the enthalpy of solution in the bulk, in 14 cases (H), rev-vdW-DF2 was off by a mean 0.11 eV (24% of their mean size), and by 21% in the changes between them, which met our mark. The first figure is 42% in RPBE, 52% in BEEF-vdW and 23% in r²SCAN+rVV10. For the face's state against the deepest, beside the enthalpy of segregation, in 15 cases (C, S, Si and H), rev-vdW-DF2 was off by a mean 0.29 eV (23% of their mean size), and by 56% in the changes between them, which missed our mark. The first figure is 25% in RPBE, 25% in BEEF-vdW and 30% in r²SCAN+rVV10. Those on a lattice site were off by 0.70 eV (50%) and 0.75 eV (79%), against measurements that we had marked beforehand as weak.", "In random samples, the differences between a case's states and tops moved by a mean 0.01 eV (1% of their mean size) and at most 0.10 eV, in 174 cases, with two more k-points each way in rev-vdW-DF2. Lone atoms' formation energies then moved by a mean 0.01 eV (1% of their mean size) and at most 0.14 eV, in 171 cases. The Bader charges' grid wasn't tested.", "Our DFT code, a second code with its own datasets, differed on the energies between states and tops by a mean 0.02 eV (1% of their mean size) and at most 0.14 eV, in 122 cases, and in r²SCAN+rVV10 by a mean 0.02 eV (1% of their mean size) and at most 0.15 eV, in 122 cases. It didn't repeat the formation energies.", "On lattice sites, a larger slab moved those differences in rev-vdW-DF2 by a mean 0.11 eV (13% of their mean size) and at most 0.53 eV, in 18 cases, and the formation energies by a mean 0.09 eV (5% of their mean size) and at most 0.59 eV, in 20 cases.", "Between the atoms, a larger slab moved those differences in rev-vdW-DF2 by a mean 0.08 eV (4% of their mean size) and at most 0.37 eV, in 9 cases, and the formation energies by a mean 0.05 eV (4% of their mean size) and at most 0.20 eV, in 9 cases.", "With three times the starts, on the same potential, 1 of 119 states and 1 of 15 tops were new or over 0.05 eV lower."], "sites": [{"site_under_the_outermost_atoms_Å": 0.0, "the_guest_lies": "in the site", "formation_energy_eV": {"rev-vdW-DF2": -0.24, "RPBE": -0.23, "BEEF-vdW": -0.26, "r²SCAN+rVV10": -0.29, "range": "0.06 eV, 24% of their mean size", "signs": "agree"}, "energy_over_that_at_3.8_Å_eV": {"rev-vdW-DF2": -0.64, "RPBE": -0.65, "BEEF-vdW": -0.71, "r²SCAN+rVV10": -0.97, "range": "0.33 eV, 44% of their mean size", "signs": "agree"}, "in_rev-vdW-DF2": {"move_off_the_site_Å": 0.41, "height_over_the_clean_face's_outermost_atoms_Å": 0.34, "nearest_neighbours_Å": {"Co": [2.52, 2.53, 2.58], "Si": [2.76, 2.8, 2.84, 2.93]}, "bader_charge_e": 1.36, "largest_move_of_a_film_atom_Å": 0.35, "it_and_its_neighbours_Å": "Zr 0.00 0.00 0.34; Co -0.82 -0.97 -1.83; Co -0.74 2.39 -0.04; Co 2.56 0.02 -0.02; Si 1.60 2.22 -0.01; Si -1.80 -2.11 -0.02; Si 1.52 -0.97 -1.85; Si -1.53 1.23 -1.83"}}, {"site_under_the_outermost_atoms_Å": 1.9, "the_guest_lies": "in the site", "formation_energy_eV": {"rev-vdW-DF2": 0.26, "RPBE": 0.29, "BEEF-vdW": 0.31, "r²SCAN+rVV10": 0.5, "range": "0.24 eV, 71% of their mean size", "signs": "agree"}, "energy_over_that_at_3.8_Å_eV": {"rev-vdW-DF2": -0.14, "RPBE": -0.12, "BEEF-vdW": -0.15, "r²SCAN+rVV10": -0.18, "range": "0.06 eV, 41% of their mean size", "signs": "agree"}, "in_rev-vdW-DF2": {"move_off_the_site_Å": 0.12, "height_over_the_clean_face's_outermost_atoms_Å": -1.75, "nearest_neighbours_Å": {"Co": [2.4, 2.44, 2.44, 2.51], "Si": [2.74, 2.77, 2.78, 2.78, 2.81, 2.81]}, "bader_charge_e": 1.38, "largest_move_of_a_film_atom_Å": 0.26, "it_and_its_neighbours_Å": "Zr 0.00 0.00 -1.75; Co -0.81 -1.15 0.20; Co -0.81 2.29 -1.93; Co 2.43 0.00 -1.93; Co -0.82 -1.15 -3.83; Si -1.58 -2.24 -1.82; Si 1.60 2.26 -1.84; Si 1.68 -1.09 0.18; Si -1.59 1.22 0.18; Si -1.57 1.10 -3.81; Si 1.56 -1.11 -3.81"}}, {"site_under_the_outermost_atoms_Å": 3.8, "the_guest_lies": "in the site", "formation_energy_eV": {"rev-vdW-DF2": 0.4, "RPBE": 0.42, "BEEF-vdW": 0.45, "r²SCAN+rVV10": 0.68, "range": "0.28 eV, 57% of their mean size", "signs": "agree"}, "in_rev-vdW-DF2": {"move_off_the_site_Å": 0.14, "height_over_the_clean_face's_outermost_atoms_Å": -3.66, "nearest_neighbours_Å": {"Co": [2.42, 2.42, 2.45, 2.47], "Si": [2.75, 2.76, 2.77, 2.77, 2.8, 2.8]}, "bader_charge_e": 1.37, "largest_move_of_a_film_atom_Å": 0.26, "it_and_its_neighbours_Å": "Zr 0.00 0.00 -3.66; Co 2.42 -0.01 -3.71; Co -0.81 2.28 -3.71; Co -0.84 -1.18 -1.69; Co -0.81 -1.15 -5.69; Si 1.59 2.24 -3.76; Si -1.59 -2.25 -3.73; Si -1.62 1.14 -1.72; Si 1.61 -1.15 -1.72; Si 1.56 -1.12 -5.69; Si -1.57 1.10 -5.69"}}], "run_times": ["rev-vdW-DF2 single points on a crystal at several volumes in VASP, 3 runs (2 to 3 atoms): 289 to 395 s each on 16 vCPUs (AMD EPYC, Intel Xeon).", "RPBE single points on a crystal at several volumes in VASP, 3 runs (2 to 3 atoms): 23 to 52 s each on 16 vCPUs (AMD EPYC, Intel Xeon).", "BEEF-vdW single points on a crystal at several volumes in VASP, 3 runs (2 to 3 atoms): 356 to 445 s each on 16 vCPUs (AMD EPYC, Intel Xeon).", "r²SCAN+rVV10 single points on a crystal at several volumes in VASP, 3 runs (2 to 3 atoms): 148 to 367 s each on 16 vCPUs (AMD EPYC).", "a search with the learned potential PET-MAD, 4 runs (72 atoms): 59 to 105 s each on 16 vCPUs (AMD EPYC, Intel Xeon).", "rev-vdW-DF2 relaxation of a slab in VASP, with the learned potential PET-MAD choosing the steps, 6 runs (72 atoms): 403 to 1,195 s each on 16 vCPUs (AMD EPYC).", "rev-vdW-DF2 single point on a slab in VASP, with Bader's charges by critic2, 4 runs (72 atoms): 351 to 656 s each on 16 vCPUs (AMD EPYC).", "RPBE, BEEF-vdW and r²SCAN+rVV10 single points on a slab in VASP, 4 runs (72 atoms): 2,186 to 3,092 s each on 16 vCPUs (AMD EPYC).", "rev-vdW-DF2 test for spin in VASP, 4 runs (72 atoms): 615 to 1,189 s each on 16 vCPUs (AMD EPYC, Intel Xeon)."]}